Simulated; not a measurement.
{"formula": "Y5C", "space_group": "R-3m", "property": "magnetic moments under pressure", "method": {"name": "r²SCAN, from cells of slightly less and more volume with the shape and atoms relaxed, at 0 K", "program": "dft", "known_error": "In our tests of r²SCAN on three strongly magnetic metals, the net moment's fall with pressure was within 12% of the measured one in two of them, but three times too small in YFe₂, and in 29 crystals whose d ln m/d ln V was 1 or more, another meta-GGA found no magnetic order in half, and typically differed by a factor of two in the rest."}, "notes": ["The remaining notes are on the crystal's structure and ground state.", "r²SCAN can give a metal moments that are too large, or that the real one lacks, and can choose the wrong order."], "caution": "Some of these results are doubtful; see the notes after them.", "values": {"log_moment_slope_with_log_volume": 0.74, "hydrostatic_bulk_modulus_GPa": 49.3}, "structure": {"cell": {"a": 3.608, "c": 45.516}, "sites": [["Y", "3a", 0, 0, 0], ["Y", "6c", 0, 0, 0.1962], ["Y", "6c", 0, 0, 0.3975], ["C", "3b", 0, 0, 0.5]], "relaxed_in": "r²SCAN", "starting_structure": "a calculated one, made by putting other elements into a structure from the Materials Project or the Crystallography Open Database and relaxing it with the learned potential PET-OMat"}, "ground_state": {"method": "r²SCAN", "program": "dft", "energy_above_hull_meV_per_atom": 31, "magnetic_order": "antiferromagnetic"}, "notes_on_the_results": {"notes": ["With 2% less and more volume (steps of 0.02 in ln V), and the shape and atoms relaxed, in the same magnetic order, the pressure changes by +1.02 and −0.95 GPa, which is a bulk modulus of 49.3 GPa. Each 1% of volume changes a by 0.30% and c by 0.39%.", "The integral of the spin density's size, which is 0.41 μB per atom, changes by −1.50% when squeezed and by +1.44% when stretched, so d ln m/d ln V is 0.74.", "Its elastic constants didn't settle whether the structure is mechanically stable, and these results are for it with its symmetry kept."]}, "run_times": {"this_property": ["r²SCAN relaxation in a fixed cell, 5 runs (6 atoms, 675 k-points, spin-polarised): from 30 s (2 steps) to 65 s (3 steps) on 16 vCPUs (AMD EPYC), summing to 3.6 min."]}}